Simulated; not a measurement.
{"formula": "Ta2WCo9", "space_group": "P4/mmm", "property": "magnetic ground state among collinear orders", "method": {"name": "r²SCAN", "program": "dft", "known_error": "On metals of V to Ni other than oxides and halides in our tests, it told rightly whether a magnet has a net moment or is an antiferromagnet in 82 of 96, made strong magnets' net moments 14% too large on average, and gave moments to 13 of 22 that have no magnetic order. Its competing phases and elements may have used any of our builds. Put on one zero, their energies agreed within 0.13 meV per atom in nine of ten, but about one magnetic run in fifty ended in another state."}, "notes": ["The moments are spins alone, and a site's is that within a sphere whose radius is about 0.4 of its atom's shortest bond.", "A label such as Co1 counts that element's sites, in the structure's order.", "The values with spin–orbit coupling rest on a further run, with no atom moved and the spins started along c. All the others leave it out.", "Moments that are too large can reverse the polarisation's sign, as they do in iron.", "r²SCAN puts the magnetic metals Cr, Fe and Co too low in energy beside many of their compounds, so one that has been made can seem unstable, most of all where that element is among its competing phases.", "In our tests r²SCAN made most magnetic metals' net moments too large, a few by over half. A weak moment can be several times too large, and even a large one may not be real."], "caution": "Some of these results are doubtful; see the notes after them.", "values": {"magnetic_order": "ferromagnetic", "kind_of_order_is_decided_in_this_method": true, "net_moment_μB_per_formula_unit": 4.47, "magnetisation_T": 0.37, "site_moments_μB": {"Ta": -0.25, "W": -0.27, "Co1": 0.68, "Co2": 0.82, "Co3": 0.73, "Co4": 0.64}, "spin_polarisation_at_fermi_level_percent": -86, "with_spin_orbit": {"sizes_of_spin_moments_μB": {"Ta": 0.25, "W": 0.27, "Co": {"from": 0.66, "to": 0.84}}, "net_spin_moment_μB_per_formula_unit": 4.63}, "without_it_on_the_same_k_points": {"sizes_of_spin_moments_μB": {"Ta": 0.25, "W": 0.27, "Co": {"from": 0.65, "to": 0.83}}, "net_spin_moment_μB_per_formula_unit": 4.58}, "list_of_orders": [{"order": "parallel spins", "energy_meV_per_magnetic_atom": 0}, {"order": "spins opposed in none of the Co1–Co4 pairs at 2.51 Å, none of the Co2–Co2 pairs at 2.55 Å, all of the Co3–Co4 pairs at 2.57 Å and none of the Co2–Co2 pairs at 3.60 Å (0.3 to 0.9 μB on Co)", "energy_meV_per_magnetic_atom": 15.8}, {"order": "spins opposed in half of the Co2–Co2 pairs at 3.60 Å (0.8 μB on only 1/3 of the Co)", "energy_meV_per_magnetic_atom": 27}]}, "structure": {"cell": {"a": 3.6, "c": 10.798}, "sites": [["Ta", "2g", 0, 0, 0.3324], ["W", "1a", 0, 0, 0], ["Co", "1c", 0.5, 0.5, 0], ["Co", "2e", 0, 0.5, 0.5], ["Co", "2h", 0.5, 0.5, 0.3307], ["Co", "4i", 0, 0.5, 0.1614]], "relaxed_in": "r²SCAN", "starting_structure": "a calculated one from the Alexandria database"}, "ground_state": {"method": "r²SCAN", "program": "dft", "energy_above_hull_meV_per_atom": 59}, "notes_on_the_results": {"notes": ["By their coarse meshes of k-points, the list's energies can be several meV off.", "The polarisation is averaged over about 0.1 eV, and is negative since it favours the minority spin.", "The opposed moments on Ta and W are too small to count in the order's name, and over 0.5 μB they would make it ferrimagnetic.", "This is the lowest state found from 21 collinear starts. The list's distances and energies, per Co, are from rougher runs with fewer k-points, on the structure relaxed from parallel spins. With the two compared states relaxed and with the full k-points, the best other state lies 15.4 meV per Co higher. The list leaves out further states, from +30 up."]}}